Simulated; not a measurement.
{"formula": "K2CuBr3", "space_group": "Pnma", "property": "refractive index and optical absorption", "method": {"name": "r²SCAN+rVV10 by independent particles, moved to HSE06's gap, without excitons, local fields, phonons or spin–orbit coupling", "program": "dft", "known_error": "In our tests on 54 crystals with direct gaps over 1.2 eV, it missed the refractive index measured below the gap by 3% on average, while Abbe numbers were about a quarter too high, and absorption near the edge was often only half the measured."}, "notes": ["The onsets share the error of HSE06's gap. In our tests on 80 compounds of Cu or Ag, HSE06 missed the measured gap by 0.35 eV on average, and was usually too narrow.", "The remaining notes are on the crystal's structure and ground state.", "r²SCAN binds monovalent Cu in halides too weakly against divalent Cu and the metal, by 0.3 to 0.5 eV for each Cu atom in our tests against measurement. So it makes the real CuCl, CuBr and CuI unstable, and halides with less Cu too stable.", "r²SCAN+rVV10 puts Cu's and Ag's filled d levels too high, so such a compound's gap is typically 1 to 2 eV too narrow, and can close."], "structure": {"cell": {"a": 12.457, "b": 4.255, "c": 13.088}, "sites": [["K", "4c", 0.0142, 0.25, 0.1773], ["K", "4c", 0.1772, 0.25, 0.5163], ["Cu", "4c", 0.2554, 0.25, 0.8036], ["Br", "4c", 0.131, 0.25, 0.948], ["Br", "4c", 0.2774, 0.25, 0.2093], ["Br", "4c", 0.4421, 0.25, 0.8624]], "relaxed_in": "r²SCAN+rVV10", "starting_structure": "a calculated one from the Materials Project"}, "values": {"refractive_index_at_long_wavelengths": 1.75, "electronic_permittivity": 3.08, "refractive_index_at_589_nm": 1.79, "refractive_index_at_589_nm_by_polarisation": {"along a": 1.78, "along b": 1.81, "along c": 1.77}, "birefringence_at_long_wavelengths": 0.028, "birefringence_at_589_nm": 0.038, "abbe_number": 30, "onset_of_direct_absorption_at_1_per_μm_eV": 3.78, "onset_above_band_gap_eV": 0.05, "onset_of_direct_absorption_at_10_per_μm_eV": 4.68, "direct_absorption_at_589_nm_per_μm": 0, "efficiency_of_an_ideal_solar_cell_0.5_μm_thick_by_direct_absorption_percent": 0.3}, "ground_state": {"method": "r²SCAN+rVV10", "program": "dft", "energy_above_hull_meV_per_atom": 3, "magnetic_order": "none"}, "notes_on_the_results": {"notes": ["Every transition is moved up by 1.30 eV, which makes the least direct gap 3.73 eV, as in HSE06. That is also its band gap.", "The transition across r²SCAN+rVV10's least direct gap, at Γ, is allowed: its Kane energy 2|p|²/m is 1.22 eV, as a mean over polarisations (0.29 along a, 2.5 along b and 0.91 along c). That is summed over the 6 transitions within about 0.03 eV of the lowest.", "Some polarisation reaches 1 per μm at 3.76 eV, and at 3.85 eV all of them do, a spread of 0.09 eV. By axis, it is first reached at 3.85 eV along a, 3.76 eV along b and 3.81 eV along c.", "Up to 11 eV, the mean ε₂, smoothed, has peaks of 0.84 at 4.8 eV, 1.7 at 6.2 eV and 4.8 at 9.7 eV."]}, "run_times": {"this_property": ["HSE06 single point with band energies (24 atoms, 12 k-points, bands at 4 k-points): 67 s on 32 vCPUs (AMD EPYC).", "r²SCAN+rVV10 single point with independent-particle optics, 2 runs (24 atoms, 32 k-points): 26 s (1 k-point for the optics, 45 empty bands) and 5.1 min (122 empty bands) on 16 vCPUs (AMD EPYC).", "Together these used 2.1 vCPU-hours."]}}